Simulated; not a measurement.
{"formula": "V3Co20B6", "space_group": "Fm-3m", "property": "magnetic ground state among collinear orders", "method": {"name": "r²SCAN", "program": "dft", "known_error": "On metals of V to Ni other than oxides and halides in our tests, it told rightly whether a magnet has a net moment or is an antiferromagnet in 82 of 96, made strong magnets' net moments 14% too large on average, and gave moments to 13 of 22 that have no magnetic order. Its competing phases and elements may have used one too. Put on one zero, their energies agreed within 0.13 meV per atom in nine of ten, but about one magnetic run in fifty ended in another state."}, "notes": ["The moments are spins alone, and a site's is that within a sphere whose radius is about 0.4 of its atom's shortest bond.", "A label such as V1 counts that element's sites, in the structure's order.", "Moments that are too large can reverse the polarisation's sign, as they do in iron.", "r²SCAN puts the magnetic metals Cr, Fe and Co too low in energy beside many of their compounds, so one that has been made can seem unstable, most of all where that element is among its competing phases.", "In our tests r²SCAN made most magnetic metals' net moments too large, a few by over half. A weak moment can be several times too large, and even a large one may not be real."], "caution": "Some of these results are doubtful; see the notes after them.", "structure": {"cell": {"a": 10.376}, "sites": [["V", "4a", 0, 0, 0], ["V", "8c", 0.25, 0.25, 0.25], ["Co", "32f", 0.3804, 0.3804, 0.3804], ["Co", "48h", 0, 0.1717, 0.1717], ["B", "24e", 0.2723, 0, 0]], "relaxed_in": "r²SCAN", "starting_structure": "a calculated one from the Materials Project"}, "values": {"magnetic_order": "ferrimagnetic", "kind_of_order_is_decided_in_this_method": true, "net_moment_μB_per_formula_unit": 21.51, "magnetisation_T": 0.9, "site_moments_μB": {"V1": -0.85, "V2": -0.79, "Co1": 1.05, "Co2": 1.48, "B": -0.08}, "spin_polarisation_at_fermi_level_percent": -50, "list_of_orders": [{"order": "the ground state's order (spins opposed in none of the Co2–Co2 pairs at 2.30 Å, all of the Co1–V2 pairs at 2.34 Å, all of the Co2–V1 pairs at 2.52 Å and none of the Co1–Co2 pairs at 2.55 Å)", "energy_meV_per_magnetic_atom": 0}, {"order": "spins opposed in none of the Co2–Co2 pairs at 2.30 Å, all of the Co1–V2 pairs at 2.34 Å, all of the Co2–V1 pairs at 2.52 Å and all of the Co1–Co2 pairs at 2.55 Å", "energy_meV_per_magnetic_atom": 40}, {"order": "spins opposed in none of the Co2–Co2 pairs at 2.30 Å, all of the Co1–V2 pairs at 2.34 Å and 2/9 of the Co1–Co2 pairs at 2.55 Å (0.5 μB on only 2/3 of the V and 0.7 to 1.6 μB on only 9/10 of the Co)", "energy_meV_per_magnetic_atom": 47}, {"order": "spins opposed in all of the Co2–Co2 pairs at 2.30 Å, all of the Co1–V2 pairs at 2.34 Å, half of the Co2–V1 pairs at 2.52 Å and half of the Co1–Co2 pairs at 2.55 Å (0.3 to 0.6 μB on V and 0.8 to 1.4 μB on Co)", "energy_meV_per_magnetic_atom": 86}]}, "ground_state": {"method": "r²SCAN", "program": "dft", "energy_above_hull_meV_per_atom": 66}, "notes_on_the_results": {"notes": ["By their coarse meshes of k-points, the list's energies can be several meV off.", "The polarisation is averaged over about 0.1 eV, and is negative since it favours the minority spin.", "Spins are parallel out to 2.30 Å, and opposed in all of the Co1–V2 pairs at 2.34 Å and in none of the Co1–Co1 pairs at 2.48 Å.", "This is the lowest state found from 82 collinear starts. The list's distances and energies, per V or Co atom, are from rougher runs with fewer k-points, on the structure relaxed from parallel spins. Some spins of a parallel start turned over by themselves, so there is no relaxed parallel state to compare with. The list leaves out further states, from +47 up."]}}